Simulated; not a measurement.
{"formula": "Zr2Te3", "space_group": "C2/c", "property": "band gap", "method": {"name": "HSE06, without phonons or spin–orbit coupling", "program": "dft", "known_error": "In our tests HSE06 closed several narrow gaps, of up to 0.3 eV, and an optical one of 0.75 eV. A zero can also be false where the real crystal has a lower symmetry."}, "notes": ["The calculation keeps the crystal's symmetry, so it could miss a gap that needs orbitals or charges to order, or atoms to pair."], "structure": {"cell": {"a": 7.106, "b": 12.104, "c": 6.919, "beta": 109.17}, "sites": [["Zr", "4e", 0, 0.2411, 0.25], ["Zr", "4e", 0, 0.9216, 0.25], ["Te", "4c", 0.25, 0.25, 0], ["Te", "8f", 0.2283, 0.4222, 0.4986]], "relaxed_in": "r²SCAN+rVV10", "starting_structure": "a calculated one from the Alexandria database"}, "values": {"band_gap_eV": 0.0, "band_gap_with_spin_orbit_eV": null}, "ground_state": {"method": "r²SCAN+rVV10", "program": "dft", "energy_above_hull_meV_per_atom": 91, "band_gap_eV": 0.0, "band_gap_with_spin_orbit_eV": 0.0, "magnetic_order": "none"}, "notes_on_the_results": {"notes": ["HSE06 with spin–orbit coupling wasn't run, since so plain a metal would have no gap with it either.", "The remaining notes are on the crystal's structure and ground state.", "Another structure of this formula, one from the Materials Project in space group R-3, lies 89 meV per atom below the crystal."]}, "run_times": {"this_property": ["HSE06 single point with band energies (10 atoms, 4×4×4 k-mesh, bands at 8 k-points): 74 s on 16 vCPUs (Intel Xeon)."]}}